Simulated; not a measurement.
{"formula": "NaBa2Ni3O6", "space_group": "C2/m", "property": "orbital make-up of the electronic states", "method": {"name": "r²SCAN+U (U = 2.4 eV on Ni), with Löwdin's projections of the states", "program": "our DFT code", "known_error": "In our tests on eleven compounds of Cr to Ni, VASP's U, which acts on other orbitals than our DFT code's, gave the d states 1 to 9 points more of the valence edge, in one made the lowest empty state another band's, and moved the d states' centre up by up to 0.4 eV and the anion's p down by up to 0.6 in the five where those were compared, while another choice of orbitals often changes a share by 10 to 60% of itself."}, "notes": ["Our DFT code projects the states on free atoms' orbitals, made orthogonal by Löwdin's method, and our own script averages over energy, so counts and shares are approximate.", "A shell's centre is the mean energy of the middle 80% of its filled states, over all its element's atoms, and its marks are the means around their 10% and 90% points. Its count includes its share of the bonds, so a formally empty shell has one too.", "What a shell has below the lowest energy that is counted, as in the 2s bands of N, O and F, is left out, so its count can be short.", "Energies are from the valence-band top, and states are counted down to −12 eV, or −17 for Ba 5p. A shell may have gaps between its marks, so its centre is a mean and needn't be a level. Weight in a distant band can pull a mark far out, and the centre too.", "The U lowers the filled states of the shell that it acts on and raises the empty ones, so these figures depend on its size.", "The shares of the highest filled and the lowest empty state are means over any states that are degenerate with them. Those within 0.3 eV can differ, since a flatter band nearby can outweigh that state.", "The rest of the states lies in shells that aren't named, such as most elements' outer s, or in no orbital, as between the atoms. Most metals' empty p shells aren't projected on, so their neighbours' counts and shares take in part of that weight.", "The empty d shell of Ba is projected on for the shares, and not for the counts.", "The d shell of Ba is wide enough to take in part of the neighbours' states, so its weight in the filled states can be too high.", "These states are calculated without spin–orbit coupling, which would split Ba 5p.", "The remaining notes are on the crystal's structure and ground state.", "In our tests on oxides, the gap in r²SCAN with a U missed measured ones by 0.5 eV on average, and was about as often too wide as too narrow.", "r²SCAN+U can choose the wrong magnetic order, or give one to a crystal that really has none.", "With a U, an order of the d orbitals can distort a crystal far more than it really does."], "caution": "The crystal's structure or ground state is in some doubt; see the notes after the results.", "values": {"filled_shells": {"Ba 5p": {"electrons_per_atom": 5.9, "centre_eV": -11.4, "lower_mark_eV": -11.7, "upper_mark_eV": -10.3}, "Ni 3d": {"electrons_per_atom": 8.3, "centre_eV": -2.5, "lower_mark_eV": -5.2, "upper_mark_eV": -0.4}, "O 2p": {"electrons_per_atom": 5.1, "centre_eV": -2.95, "lower_mark_eV": -5.2, "upper_mark_eV": -0.7}}, "shares_within_0.3_eV_of_the_valence_band_top_percent": {"Ni 3d": 60, "O 2p": 36, "Ba 5d": 2, "the rest": 2}, "shares_within_0.3_eV_of_the_conduction_band_bottom_percent": {"Ni 3d": 77, "O 2p": 18, "Ba 5d": 2, "the rest": 3}, "shares_of_the_highest_filled_state_percent": {"O 2p": 49, "Ni 3d": 48, "Ba 5d": 1, "the rest": 1}, "shares_of_the_lowest_empty_state_percent": {"Ni 3d": 77, "O 2p": 17, "Ba 5d": 3, "the rest": 3}, "other_spins_edge_below_the_valence_band_top_eV": 0.17, "other_spins_edge_above_the_conduction_band_bottom_eV": 0.78, "top_and_bottom_have_opposite_spins": false}, "structure": {"cell": {"a": 8.275, "b": 11.229, "c": 8.228, "beta": 119.15}, "sites": [["Na", "4i", 0.1781, 0, 0.3458], ["Ba", "4g", 0, 0.2717, 0], ["Ba", "4h", 0, 0.2515, 0.5], ["Ni", "4i", 0.1926, 0, 0.9942], ["Ni", "4i", 0.2002, 0, 0.7126], ["Ni", "4i", 0.4959, 0, 0.2865], ["O", "8j", 0.0993, 0.1112, 0.8054], ["O", "8j", 0.1864, 0.388, 0.3666], ["O", "8j", 0.1969, 0.3899, 0.8179]], "relaxed_in": "r²SCAN+U (U = 2.4 eV on Ni)", "starting_structure": "a measured one from the Crystallography Open Database"}, "ground_state": {"method": "r²SCAN+U", "program": "our DFT code", "energy_above_hull_meV_per_atom": 5, "magnetic_order": "ferromagnetic", "kind_of_order_is_decided_in_this_method": false}, "notes_on_the_results": {"notes": ["The highest energy at which Ba 5p holds most of the states is −11.05 eV, and the next band begins 4.70 eV above that.", "The remaining notes are on the crystal's structure and ground state.", "The crystal's relaxation began in space group Fmmm with 24 atoms in the primitive cell, and didn't keep that symmetry.", "The magnetic order is undecided, since the lowest states are too close to rank with confidence.", "The gap depends on the order: in r²SCAN+U and on the same k-points, another state, with opposed spins and no net moment, has a gap that is 0.08 eV wider.", "The electrons with a U may settle in several states, and this is the lowest that a search found in this cell."]}, "run_times": {"this_property": ["Our DFT code, r²SCAN+U single point with density of states, 2 runs (24 atoms, 100 k-points, 648-point k-mesh for the density of states, spin-polarised): 2.2 to 2.5 min each on 16 vCPUs (AMD EPYC).", "Of these, the runs added for the analysis of the shells (methods run: r²SCAN+U) used 36 vCPU-minutes.", "Of these, the runs added for the analysis of the band edges (methods run: r²SCAN+U) used 40 vCPU-minutes.", "A calculation may also rest on runs that weren't added for it."]}}